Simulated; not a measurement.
{"formula": "YNiIn2", "space_group": "Cmcm", "property": "vacancy", "of": {"defect": "In vacancy", "charge": 0}, "method": {"name": "r²SCAN supercell, relaxed in a fixed cell", "program": "dft", "known_error": "In 25 pure metals the vacancy's energy was 0.3 eV from the measured one on average and up to 1.1 eV off; no alloy or metallic compound was checked, and of magnetic compounds only two oxides, whose O vacancies were 0.3 and 0.9 eV too high."}, "notes": ["It is in a supercell of 48 atoms that repeats every 10.5 Å.", "In the compound the chemical potential of In is at most its element's, and wherever it is lower, the vacancy costs less by as much."], "structure": {"cell": {"a": 4.311, "b": 10.467, "c": 7.3}, "sites": [["Y", "4c", 0, 0.0674, 0.25], ["Ni", "4c", 0, 0.7876, 0.25], ["In", "8f", 0, 0.3553, 0.0496]], "relaxed_in": "r²SCAN", "starting_structure": "a measured one from the Crystallography Open Database"}, "values": {"formation_energy_with_its_atom_put_in_its_element_eV": 2.26, "the_same_with_no_atom_moved_eV": 2.44, "element_as": "tetragonal In (space group I4/mmm)", "change_of_net_moment_muB": 0.0}, "ground_state": {"method": "r²SCAN", "program": "dft", "energy_above_hull_meV_per_atom": 0, "magnetic_order": "none"}, "notes_on_the_results": {"notes": ["Relaxing moves the nearest atoms: 3 Ni by 0.09 Å outwards; 4 In by 0.02 to 0.14 Å inwards; 2 Y by 0.12 Å inwards.", "A learned potential (PET-OMat) gave DFT its first guess, and found no other low minimum by pushing the atoms around this vacancy."]}, "run_times": {"this_property": ["The learned potential PET-OMat, relaxations of a supercell with a vacancy (47 atoms, 1 defect position): 23 s on 16 vCPUs (Intel Xeon).", "r²SCAN relaxation in a fixed cell, 2 runs (3×3×3 k-mesh, 4 steps): 54 s (48 atoms) and 58 s (47 atoms) on 16 vCPUs (AMD EPYC).", "r²SCAN single point, 5 runs: from 11 s (8 atoms, 864 k-points) to 2.4 min (47 atoms, 3×3×3 k-mesh, spin-polarised) on 16 vCPUs (AMD EPYC), summing to 6.9 min.", "r²SCAN single point (8 atoms, 162 k-points): 12 s on 4 vCPUs (AMD EPYC).", "Together these used 2.4 vCPU-hours.", "Its runs, timed or not, include those on the perfect crystal, but not any shared ones behind its element's energy."]}}